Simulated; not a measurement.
{"formula": "ZrTiI6", "space_group": "C2/m", "property": "altermagnetism and spin splitting", "method": {"name": "r²SCAN+U+rVV10 (U = 1.4 eV on Ti)", "program": "dft", "known_error": "Its classing of a given order agreed with a second analysis for all 137 antiferromagnets in our tests, so it is as sure as the calculated order and structure."}, "notes": ["In the calculated order, spins are opposed in all of the Ti–Ti pairs at 6.77 Å and in none at 7.22 Å. The real crystal's pattern can be another.", "The values leave out spin–orbit coupling.", "The remaining notes are on the crystal's structure and ground state.", "In our tests on five chlorides and bromides, the gap in r²SCAN with a U was up to 1.5 eV too narrow.", "r²SCAN+U+rVV10 can choose the wrong magnetic order, or give one to a crystal that really has none.", "With a U, an order of the d orbitals can distort a crystal far more than it really does."], "values": {"is_altermagnet": false, "largest_spin_moment_within_a_sphere_μB": 1.48}, "structure": {"cell": {"a": 7.219, "b": 12.503, "c": 6.771, "beta": 90.21}, "sites": [["Zr", "2a", 0, 0, 0], ["Ti", "2c", 0, 0, 0.5], ["I", "4i", 0.323, 0, 0.2469], ["I", "8j", 0.1597, 0.1617, 0.751]], "relaxed_in": "r²SCAN+U+rVV10 (U = 1.4 eV on Ti)", "starting_structure": "a calculated one from the Open Quantum Materials Database"}, "ground_state": {"method": "r²SCAN+U+rVV10", "program": "dft", "energy_above_hull_meV_per_atom": 0, "magnetic_order": "antiferromagnetic"}, "notes_on_the_results": {"notes": ["It isn't an altermagnet, since a translation takes one spin's atoms to the other's, which makes the two spins' bands the same at every k-point. None of the orders that were searched is one.", "The remaining notes are on the crystal's structure and ground state.", "The crystal's structure is within 0.1 Å of space group P-31m.", "The crystal's relaxation began in space group P-31m with 8 atoms in the primitive cell, and didn't keep that symmetry."]}}